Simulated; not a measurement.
{"formula": "C13H17NO2Se", "space_group": "P-1", "property": "orbital make-up of the electronic states", "method": {"name": "r²SCAN+rVV10, with Löwdin's projections of the states", "program": "our DFT code", "known_error": "In our tests on 61 crystals, our DFT code and VASP agreed within 0.05 eV on a centre and 1 point on a share nine times in ten, but another choice of orbitals often changes a share by 10 to 60% of itself, and typically moves a centre by 0.1 eV, or by 0.3 for an early metal's d and 0.7 for a metal's p."}, "notes": ["Our DFT code projects the states on free atoms' orbitals, made orthogonal by Löwdin's method, and our own script averages over energy, so counts and shares are approximate.", "A shell's centre is the mean energy of the middle 80% of its filled states, over all its element's atoms, and its marks are the means around their 10% and 90% points. Its count includes its share of the bonds, so a formally empty shell has one too.", "Energies are from the valence-band top, and states are counted down to −12 eV. A shell may have gaps between its marks, so its centre is a mean and needn't be a level. Weight in a distant band can pull a mark far out, and the centre too.", "The shares of the highest filled and the lowest empty state are means over any states that are degenerate with them. Those within 0.3 eV can differ, since a flatter band nearby can outweigh that state.", "The rest of the states lies in shells that aren't named, such as most elements' outer s, or in no orbital, as between the atoms.", "These states are calculated without spin–orbit coupling, which would split Se 4p.", "The remaining notes are on the crystal's structure and ground state.", "In a crystal of molecules, the gap in r²SCAN+rVV10 was typically 35 to 45% narrower than by G₀W₀ in our tests."], "caution": "Some of these results are doubtful; see the notes after them.", "values": {"filled_shells": {"C 2p": {"electrons_per_atom": 2.8, "centre_eV": -5.49, "lower_mark_eV": -9.6, "upper_mark_eV": -2.4}, "H 1s": {"electrons_per_atom": 0.7, "centre_eV": -5.81, "lower_mark_eV": -10.0, "upper_mark_eV": -3.4}, "O 2p": {"electrons_per_atom": 4.3, "centre_eV": -5.08, "lower_mark_eV": -8.8, "upper_mark_eV": -2.3}, "N 2p": {"electrons_per_atom": 3.4, "centre_eV": -6.33, "lower_mark_eV": -10.3, "upper_mark_eV": -1.4}, "Se 4p": {"electrons_per_atom": 4.4, "centre_eV": -1.09, "lower_mark_eV": -4.6, "upper_mark_eV": -0.1}}, "shares_within_0.3_eV_of_the_valence_band_top_percent": {"Se 4p": 89, "C 2p": 6, "N 2p": 1, "O 2p": 1, "H 1s": 1, "the rest": 3}, "shares_within_0.3_eV_of_the_conduction_band_bottom_percent": {"C 2p": 66, "Se 4p": 15, "N 2p": 13, "H 1s": 1, "O 2p": 1, "the rest": 5}, "shares_of_the_highest_filled_state_percent": {"Se 4p": 90, "C 2p": 6, "O 2p": 1, "N 2p": 1, "the rest": 2}, "shares_of_the_lowest_empty_state_percent": {"C 2p": 65, "Se 4p": 15, "N 2p": 13, "H 1s": 2, "the rest": 4}}, "structure": {"cell": {"a": 8.604, "b": 9.144, "c": 9.797, "alpha": 105.63, "beta": 107.25, "gamma": 108.01}, "sites": [["C", "2i", -0.0124, 0.2177, 0.2234], ["C", "2i", 0.0342, 0.0782, 0.258], ["C", "2i", 0.1053, 0.2278, 0.8477], ["C", "2i", 0.1311, 0.3895, 0.3436], ["C", "2i", 0.1957, 0.8051, 0.776], ["C", "2i", 0.2131, 0.5324, 0.0015], ["C", "2i", 0.2205, 0.101, 0.267], ["C", "2i", 0.2372, 0.3848, 0.9822], ["C", "2i", 0.3418, 0.6834, 0.1217], ["C", "2i", 0.3923, 0.3915, 0.0892], ["C", "2i", 0.4743, 0.792, 0.5744], ["C", "2i", 0.4791, 0.4572, 0.791], ["C", "2i", 0.4974, 0.6894, 0.2246], ["H", "2i", 0.0185, 0.7934, 0.8926], ["H", "2i", 0.0328, 0.0818, 0.3702], ["H", "2i", 0.0923, 0.4869, 0.3224], ["H", "2i", 0.0924, 0.5263, 0.9194], ["H", "2i", 0.1586, 0.0864, 0.9693], ["H", "2i", 0.1449, 0.3999, 0.461], ["H", "2i", 0.1923, 0.8008, 0.6625], ["H", "2i", 0.2275, 0.7037, 0.7954], ["H", "2i", 0.262, 0.4141, 0.34], ["H", "2i", 0.3039, 0.924, 0.8655], ["H", "2i", 0.3205, 0.7964, 0.1339], ["H", "2i", 0.3558, 0.4513, 0.7126], ["H", "2i", 0.3894, 0.7296, 0.4505], ["H", "2i", 0.4172, 0.2803, 0.0745], ["H", "2i", 0.3988, 0.1928, 0.6832], ["H", "2i", 0.4322, 0.7149, 0.6357], ["H", "2i", 0.472, 0.9131, 0.6232], ["O", "2i", 0.2513, 0.0537, 0.1533], ["O", "2i", 0.3468, 0.1834, 0.4109], ["N", "2i", 0.0946, 0.0848, 0.8624], ["Se", "2i", 0.0344, 0.7717, 0.3337]], "relaxed_in": "r²SCAN+rVV10", "starting_structure": "a measured one from the Crystallography Open Database"}, "ground_state": {"method": "r²SCAN+rVV10", "program": "our DFT code", "energy_above_hull_meV_per_atom": 154, "magnetic_order": "none"}, "notes_on_the_results": {"notes": ["What a shell has below the lowest energy that is counted, as in the 2s bands of N, O and F, is left out, so its count can be short. That limit may run through a band here, so the marks and centres of N 2p may depend on it.", "The remaining notes are on the crystal's structure and ground state.", "The crystal's relaxation moved far from the starting structure.", "Its volume ends 8% smaller than in the measured structure from which it began. The calculation leaves out thermal and zero-point expansion."]}, "run_times": {"this_property": ["Our DFT code, r²SCAN+rVV10 single point with density of states (68 atoms, 48 k-points, 392-point k-mesh for the density of states): 2.7 min on 16 vCPUs (AMD EPYC)."]}}